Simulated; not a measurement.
{"property": "adsorption energy", "adsorbate": "CF2", "adsorbate_name": "difluorocarbene", "adsorbate_formula": "CF2", "surface": "bare monoclinic HfO₂(001)", "series": ["Adsorption of CF2 on bare HfO₂, changing its form and face", "Adsorption of CF2 on monoclinic HfO₂(001), changing how the surface is ended"], "definition": "The energy of the slab with one adsorbate, less those of the relaxed clean slab and the free adsorbate, so that a negative one means binding. It has no zero-point, thermal or spin–orbit term.", "method": "Plane-wave PAW DFT, with a dipole correction and Gaussian smearing of 0.01 eV, extrapolated to none. r²SCAN+rVV10 relaxed the slabs at a cutoff of 570 eV with the Γ point. rev-vdW-DF2, RPBE-D3, HSE06-D3 and ωB97M-V are self-consistent single points on those structures, at 510 eV (570 for ωB97M-V). D3 is the dftd3 library's, with zero damping for RPBE and Becke–Johnson damping for HSE06. The free adsorbate is in a box, at Γ. The DFT code's cutoffs are the middle of a smooth edge, and its single points have its search for lower electronic states. The slab's runs have no spin, and that with the adsorbate was tested for a magnetic state.", "slab": "The slab was cut from the bulk crystal, with 4 trilayers, of which the lowest is held. Its back is bare and relaxed. Its cell has 64 O and 32 Hf, and one adsorbate on one side, which is 0.95 per nm².", "search": "The learned potential PET-MAD with D3 proposed poses from 80 starts and 24 further moves, and a second search proposed other sites for a product. DFT took a few steps in 18 trials, and went on to relax 9. The search was for the whole molecule, and didn't look for its reactions, whose products may lie much lower. Starts were put in contact, so a barrier may lie between the gas and a structure here.", "known_errors": "Against 25 measured energies of small molecules on bare MgO, TiO₂ and ZnO, r²SCAN+rVV10 passed our check. It missed them by 0.12 eV on average (20% of their mean), always binding too strongly, and changes between like cases by 0.08 eV (23%). The other methods' errors in the energies were 9% in rev-vdW-DF2, 17% in RPBE-D3, 24% in HSE06-D3 and 19% in ωB97M-V. None of those adsorbates split or took the slab's atoms, so this case counts as unchecked. In 76 adsorptions of molecules on silicon and, less often, its oxide and nitride, mostly weak ones, the mean differences from our values corrected to CCSD(T) were 8% (0.05 eV) for r²SCAN+rVV10, 10% for rev-vdW-DF2, 12% for ωB97M-V, 15% for RPBE-D3 and 17% for HSE06-D3. In 70 random cases, two searches that were at least as thorough as this one differed by over 0.05 eV in five (by up to 1.2 eV, or about 50%), and in a sixth only one of them found a minimum with the molecule whole. So a lower structure is missed in a few per cent or more. In 25 cases, 1.3 to 2 times the area moved the energy by 0.02 eV on average (1%), and 0.19 at most. In 27 cases on nine crystalline faces, a slab half as thick again moved it by 0.01 eV on average (1%) and 0.08 at most, but on rutile TiO₂(110) the thickness moved it by up to 0.3 eV (12%).", "notes": ["The energies here count from a higher, metastable form."], "outcome": "No start stayed whole when DFT relaxed it, even one that began with no bond to the surface, so there is no value for the whole adsorbate. The rest is for the lowest product of those starts or of the same at other sites, which needn't be the lowest that there is.", "energy_of_that_product_eV": {"r²SCAN+rVV10": -4.53, "rev-vdW-DF2": -4.05, "RPBE-D3": -3.62, "HSE06-D3": -4.43, "ωB97M-V": -4.47}, "agreement": "The 5 functionals agree on the sign. They span 0.91 eV, or 20% of r²SCAN+rVV10's value.", "in_r²SCAN+rVV10": {"geometry": {"about": "A bond here is a distance within 0.4 Å of the sum of two covalent radii, or 0.3 Å with H.", "binding": "It is split into CF (bonded to the surface's Hf and O) and F (bonded to the surface's Hf). Within the adsorbate 1 C–F bond opened. Within the slab 2 Hf–O bonds opened and 1 Hf–O bond formed.", "bonds_to_the_surface": {"adsorbate F (which had bonds to 1 C) to surface Hf (which had bonds to 5 O)": {"ang": [2.12], "bond_index_ICOBI": [0.4]}, "adsorbate F (which had bonds to 1 C) to surface Hf (which had bonds to 6 O)": {"ang": [2.12], "bond_index_ICOBI": [0.41]}, "adsorbate C (which had bonds to 2 F) to surface O (which had bonds to 2 Hf)": {"ang": [1.24], "bond_index_ICOBI": [1.57]}, "adsorbate C (which had bonds to 2 F) to surface Hf (which had bonds to 6 O)": {"ang": [2.43], "bond_index_ICOBI": [0.49]}}, "height_of_its_lowest_F_over_the_outermost_O_ang": 0.34, "its_most_changed_bonds_free_and_adsorbed_ang": {"C–F": [[1.305, 1.335]]}, "largest_move_in_the_slab_but_for_H_ang": {"O": 1.37}, "shortest_distance_to_its_periodic_images_ang": 7.65}, "rVV10's_term_within_the_whole_eV": -0.27, "bader_charges_e": {"net_on_the_adsorbate's_atoms": -0.15, "at_its_closest_bonds_before_and_after": {"surface Hf (which had bonds to 5 O)": [2.65, 2.73], "adsorbate F (which had bonds to 1 C)": [-0.69, -0.77], "surface O (which had bonds to 2 Hf)": [-1.3, -1.31], "adsorbate C (which had bonds to 2 F)": [1.37, 1.28]}}, "dipole_of_the_free_adsorbate_debye": 0.68, "shift_of_the_vacuum_level_on_adsorption_eV": 0.36, "other_relaxed_structures": [{"binding": "It is split into CF (bonded to the surface's Hf and O) and F (bonded to the surface's Hf). Within the adsorbate 1 C–F bond opened. Within the slab 1 Hf–O bond opened.", "energy_from_the_same_zero_eV": -4.46}], "structure": {"about": "In Å, from the slab's nearest atom, with z along the outward normal.", "cell_ang": [[10.179, 0.0, 0.0], [0.0, 10.368, 0.0], [0.0, 0.0, 27.0]], "adsorbate": ["C -0.89 0.87 0.07", "F -1.52 0.84 1.24", "F -0.32 3.61 -0.05"], "nearest_atoms_of_the_slab": ["O 0.00 0.00 0.00", "Hf 0.68 5.11 -1.17", "Hf -1.59 2.63 -1.45", "O -0.04 3.66 -2.52", "O -2.90 3.81 -0.55", "O 2.35 3.97 -0.67", "O -0.47 6.55 -0.35", "O -0.49 1.07 -2.89", "O -2.91 -1.25 -0.56", "O -3.11 1.32 -1.94", "Hf 1.47 -0.60 -1.43", "O 1.97 1.22 -1.91", "O -0.03 -1.62 -2.35", "Hf -1.66 -2.57 -1.38", "O -0.36 6.14 -2.92", "Hf -4.38 0.00 -1.23", "O -2.47 3.45 -3.25"]}}, "orbital_levels_from_the_vacuum_eV": {"about": "A thin slab's edges differ from a thick crystal's, and may be those of either face. An empty level within 1.2 eV of the vacuum is left out.", "r²SCAN+rVV10": {"clean_slab_over_the_whole_zone": {"highest_filled": -7.39, "lowest_empty": -3.16}, "free_adsorbate": {"highest_filled": -7.59, "lowest_empty": -3.33}, "with_the_adsorbate_on_the_mesh": {"highest_filled": -7.7, "lowest_empty": -3.76, "shares_of_those_on_the_adsorbate": [0.0, 0.49]}}, "HSE06": {"clean_slab_over_the_whole_zone": {"highest_filled": -8.09, "lowest_empty": -2.76}, "free_adsorbate": {"highest_filled": -8.5, "lowest_empty": -2.8}, "with_the_adsorbate_on_the_mesh": {"highest_filled": -8.44, "lowest_empty": -3.29, "shares_of_those_on_the_adsorbate": [0.0, 0.45]}}}, "runs_below": "They are those on the slab with its adsorbate, and any that ran out of memory. The references' had like inputs, and are left out with their warnings. The first steps were stopped after six on purpose, which the DFT code can call a failure.", "run_times": ["search for poses with the learned potential PET-MAD-S 1.6.0 and D3 (99 atoms): 530 s on 16 vCPUs (Intel Xeon).", "r²SCAN+rVV10 first steps from several poses in the DFT code, 5 runs (99 atoms): 178 to 413 s each on 8 vCPUs (AMD EPYC, Intel Xeon).", "r²SCAN+rVV10 relaxation, 8 runs (99 atoms): 81 to 246 s each on 8 vCPUs (AMD EPYC).", "relaxations with a learned potential, and not DFT (99 atoms): 22 s on one shared H100.", "r²SCAN+rVV10 single point, 2 runs (99 atoms): 238 to 393 s each on 8 vCPUs (AMD EPYC).", "rev-vdW-DF2 and RPBE single points (99 atoms): 56 s on 8 vCPUs (AMD EPYC).", "HSE06 single point (99 atoms): 615 s on 8 vCPUs (AMD EPYC).", "ωB97M-V single point (99 atoms): 2,117 s on 8 vCPUs (AMD EPYC)."]}